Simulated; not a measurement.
{"formula": "La(SeH)2Cl", "space_group": "P2_1/m", "property": "relaxed structure and formation energy", "method": {"name": "r²SCAN", "program": "dft", "known_error": "On compounds other than oxides and halides in our tests, it missed measured formation enthalpies by 0.06 eV per atom and volumes by 1.6% on average. Its competing phases and elements may have used any of our builds. Put on one zero, their energies agreed within 0.13 meV per atom in nine of ten, but about one magnetic run in fifty ended in another state."}, "notes": ["A learned potential took the relaxation's first steps, and DFT finished it. No distortion of lower symmetry was looked for, except any that an order of spins or orbitals brings, so the crystal may be unstable against one.", "The hull is built from a list of measured and predicted phases of these elements, in the same method. Most of those were relaxed by a learned potential and then loosely by DFT, which in a few left the potential's cell as it was.", "The formation energy leaves out zero-point energy, which matters with so much hydrogen.", "A label such as H1 counts that element's sites, in the structure's order.", "Our list of phases has no other structure of this formula, so none was compared.", "The gap in r²SCAN is typically 20 to 30% too narrow, by our tests."], "values": {"formation_energy_eV_per_atom": -1.288, "energy_above_hull_meV_per_atom": 12, "cohesive_energy_eV_per_atom": 3.78, "band_gap_eV": 2.5, "gap_is_direct": true, "least_direct_gap_eV": 2.5, "density_g_per_cm3": 4.28, "volume_Å3_per_atom": 21.62, "magnetic_order": "none", "dimensions_of_bonding": 3, "is_polar": false, "nearest_neighbours_Å": {"H–Se": 1.46, "La–Cl": 2.98}, "neighbours": {"La": "3 Cl (1 at 2.98 and 2 at 2.99 Å) and 6 Se at 3.14 to 3.26 Å", "H1": "1 Se at 1.47 Å, facing 1 Se at 3.44 Å (Se–H···Se 163°, beyond van der Waals contact)", "H2": "1 Se at 1.46 Å", "Se1": "1 H at 1.47 Å and 3 La (2 at 3.16 and 1 at 3.22 Å)", "Se2": "1 H at 1.46 Å and 3 La (2 at 3.14 and 1 at 3.26 Å)", "Cl": "3 La (1 at 2.98 and 2 at 2.99 Å)"}, "lowest_mixture_of_other_formulas": [{"formula": "H2Se", "space_group": "Pbcm", "share_of_atoms": 0.333, "formation_energy_eV_per_atom": -0.017, "structure_is_by_analogy": true}, {"formula": "LaSe2", "space_group": "P2_1/c", "share_of_atoms": 0.333, "formation_energy_eV_per_atom": -2.02, "structure_is_from": "the Materials Project"}, {"formula": "LaCl3", "space_group": "P6_3/m", "share_of_atoms": 0.222, "formation_energy_eV_per_atom": -2.794, "structure_is_from": "the Materials Project"}, {"formula": "H2", "share_of_atoms": 0.111}], "energy_above_that_mixture_meV_per_atom": 12}, "structure": {"cell": {"a": 7.954, "b": 4.524, "c": 8.013, "beta": 115.88}, "sites": [["La", "2e", 0.1592, 0.25, 0.3387], ["H", "2e", 0.2754, 0.25, 0.8877], ["H", "2e", 0.592, 0.25, 0.8718], ["Se", "2e", 0.1058, 0.25, 0.9169], ["Se", "2e", 0.5766, 0.25, 0.683], ["Cl", "2e", 0.8203, 0.25, 0.4086]], "relaxed_in": "r²SCAN", "before_relaxation": {"source": "a calculated one, made by putting other elements into a structure from the Materials Project or the Crystallography Open Database and relaxing it with the learned potential PET-OMat", "space_group": "P2_1/m", "cell": {"a": 7.946, "b": 4.545, "c": 8.112, "beta": 116.19}, "sites": [["La", "2e", 0.1566, 0.25, 0.3384], ["H", "2e", 0.2802, 0.25, 0.8952], ["H", "2e", 0.592, 0.25, 0.8676], ["Se", "2e", 0.1058, 0.25, 0.9195], ["Se", "2e", 0.5779, 0.25, 0.6792], ["Cl", "2e", 0.8211, 0.25, 0.4112]]}}, "notes_on_the_results": {"notes": ["Through its 6 Se and 3 Cl, La shares faces with 2 La, and edges with 6 La.", "The formation energy is relative to double hcp La, H₂ molecules, trigonal Se and Cl₂ molecules.", "No moments survive from a start with parallel spins.", "The band gap is direct, at Γ."]}, "run_times": {"relaxation_and_ground_state": ["r²SCAN single point, 2 runs (12 atoms): 24 s (45 k-points, spin-polarised) and 42 s (144 k-points) on 4 vCPUs (Intel Xeon).", "r²SCAN relaxation (12 atoms, 45 k-points, 6 steps): 8 s on 16 vCPUs (Intel Xeon).", "r²SCAN single point with band energies (12 atoms, 45 k-points, bands at 96 k-points): 9 s on 16 vCPUs (Intel Xeon).", "r²SCAN single point with band energies (12 atoms, 45 k-points, bands at 5 k-points): 16 s on 4 vCPUs (Intel Xeon).", "Together these used 10 vCPU-minutes."]}}